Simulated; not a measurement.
{"series": "Loss of NMe2 from M(NMe2)3(OiPr) as a radical, in the gas", "what_changes": "the central atom, M", "about": "These values are gathered from the members' own records, and the series may have further members that aren't given here. A pair of members is compared in the methods that have both. The methods disagree on it if two put it in opposite orders, each by more than any stated margin, and it's otherwise too close to tell if one is within that margin. Signs are counted likewise. A percentage is null where the mean size is within the margin. Agreement between methods doesn't show that they're right.", "quantities": [{"quantity": "the reaction's enthalpy at 298 K, in kJ/mol", "methods_and_checks": [{"for": ["Ti(NMe2)3(OiPr)", "Zr(NMe2)3(OiPr)", "Hf(NMe2)3(OiPr)"], "about": "Single points, in Gaussian bases, on PBE0-D3(BJ) structures, with shared vibrational and spin–orbit terms. CCSD(T) is in a triple-zeta basis, with MP2's correction to quadruple zeta. A member may never have been made. The check that follows covers only the members that are marked as within it. On 30 measured transition metals' bond enthalpies (nearly all to F, Cl or methyl, and none of them to Zr or Hf), ωB97M-V is off by a mean of 18 kJ/mol (4.8%), and passes the marks that were set beforehand."}, {"for": ["Si(NMe2)3(OiPr)", "Ge(NMe2)3(OiPr)", "Sn(NMe2)3(OiPr)"], "about": "Single points, in Gaussian bases, on PBE0-D3(BJ) structures, with shared vibrational and spin–orbit terms. CCSD(T) is in a triple-zeta basis, with MP2's correction to quadruple zeta. A member may never have been made. The check that follows covers only the members that are marked as within it. On 36 measured main-group bond enthalpies (nearly all to H, halogens or alkyls, and none of them to Ga or In), ωB97M-V is off by a mean of 10 kJ/mol (3.1%), and passes the marks that were set beforehand."}], "members": [{"member": "Ti(NMe2)3(OiPr)", "note": "ωB97M-V's reaction energy is 32 kJ/mol below CCSD(T)'s 351 (both electronic), so the main value is unsure.", "ωB97M-V": 307.9, "PBE0-D3(BJ)": 308.3, "r²SCAN-D4": 318.4, "ωB97M(2)": 332.9, "CCSD(T)": 340.4}, {"member": "Zr(NMe2)3(OiPr)", "ωB97M-V": 366.3, "PBE0-D3(BJ)": 350.2, "r²SCAN-D4": 340.2, "ωB97M(2)": 369.2, "CCSD(T)": 369.5}, {"member": "Hf(NMe2)3(OiPr)", "ωB97M-V": 391.0, "PBE0-D3(BJ)": 371.8, "r²SCAN-D4": 362.5, "ωB97M(2)": 394.8, "CCSD(T)": 393.9}, {"member": "Si(NMe2)3(OiPr)", "ωB97M-V": 429.1, "PBE0-D3(BJ)": 396.7, "r²SCAN-D4": 379.6, "ωB97M(2)": 426.0, "CCSD(T)": 423.4}, {"member": "Ge(NMe2)3(OiPr)", "ωB97M-V": 311.1, "PBE0-D3(BJ)": 291.4, "r²SCAN-D4": 266.5, "ωB97M(2)": 319.9, "CCSD(T)": 323.5}, {"member": "Sn(NMe2)3(OiPr)", "ωB97M-V": 241.4, "PBE0-D3(BJ)": 216.0, "r²SCAN-D4": 185.7, "ωB97M(2)": 246.8, "CCSD(T)": 245.9}], "agreement": {"margin": 4.0, "all methods": {"on_each_member's_sign": {"agree": 6, "disagree": 0}, "on_each_pair's_order": {"agree": 14, "disagree": 0, "too_close_to_tell": 1}}, "PBE0-D3(BJ) against ωB97M-V": {"on_each_member's_sign": {"agree": 6, "disagree": 0}, "on_each_pair's_order": {"agree": 14, "disagree": 0, "too_close_to_tell": 1}, "mean_difference": -18.7, "mean_absolute_difference_as_percent_of_the_mean_size": 5.5, "mean_absolute_difference_in_changes_between_members_as_percent_of_their_mean_size": 15.5}, "r²SCAN-D4 against ωB97M-V": {"on_each_member's_sign": {"agree": 6, "disagree": 0}, "on_each_pair's_order": {"agree": 14, "disagree": 0, "too_close_to_tell": 1}, "mean_difference": -32.3, "mean_absolute_difference_as_percent_of_the_mean_size": 10.5, "mean_absolute_difference_in_changes_between_members_as_percent_of_their_mean_size": 33.6}, "ωB97M(2) against ωB97M-V": {"on_each_member's_sign": {"agree": 6, "disagree": 0}, "on_each_pair's_order": {"agree": 14, "disagree": 0, "too_close_to_tell": 1}, "mean_difference": 7.13, "mean_absolute_difference_as_percent_of_the_mean_size": 2.4, "mean_absolute_difference_in_changes_between_members_as_percent_of_their_mean_size": 12.9}, "CCSD(T) against ωB97M-V": {"on_each_member's_sign": {"agree": 6, "disagree": 0}, "on_each_pair's_order": {"agree": 14, "disagree": 0, "too_close_to_tell": 1}, "mean_difference": 8.3, "mean_absolute_difference_as_percent_of_the_mean_size": 3.0, "mean_absolute_difference_in_changes_between_members_as_percent_of_their_mean_size": 17.8}}}, {"quantity": "the length of the bond that breaks, in Å", "methods_and_checks": ["Relaxed in PBE0-D3(BJ), in the DFT code. On 33 measured gas-phase bond lengths, PBE0-D3(BJ) is off by a mean of 0.009 Å (0.5%), and passes the marks that were set beforehand."], "members": [{"member": "Ti(NMe2)3(OiPr)", "PBE0-D3(BJ)": 1.899}, {"member": "Zr(NMe2)3(OiPr)", "PBE0-D3(BJ)": 2.047}, {"member": "Hf(NMe2)3(OiPr)", "PBE0-D3(BJ)": 2.034}, {"member": "Si(NMe2)3(OiPr)", "PBE0-D3(BJ)": 1.718}, {"member": "Ge(NMe2)3(OiPr)", "PBE0-D3(BJ)": 1.827}, {"member": "Sn(NMe2)3(OiPr)", "PBE0-D3(BJ)": 2.019}]}]}